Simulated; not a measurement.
{"formula": "RhV3O9", "space_group": "C2/c", "property": "Bader charges", "method": {"name": "r²SCAN, with Bader's analysis of the density", "program": "our DFT code", "known_error": "In our tests on over 100 crystals, our DFT code's and VASP's mean charges of an element differed by 0.01 e in the median, and by about 0.3 e at most, in perchlorates, where our DFT code's match a calculation with all the electrons."}, "notes": ["Sites are numbered by element in the order of the structure's list, and are given only where an element's atoms differ by 0.05 e or more.", "A Bader charge is not an oxidation state: in a salt it's usually smaller, and in an alloy it also counts how the atoms share the space.", "Our own script averages the atoms' charges, and gives any maximum of the density on a bond between two like atoms of a non-metal or metalloid to those atoms."], "caution": "The crystal's structure or ground state is in some doubt; see the notes after the results.", "structure": {"cell": {"a": 13.935, "b": 6.967, "c": 9.969, "beta": 125.88}, "sites": [["Rh", "4c", 0.25, 0.25, 0], ["V", "4e", 0, 0.4777, 0.25], ["V", "8f", 0.1231, 0.101, 0.1824], ["O", "4a", 0, 0, 0], ["O", "8f", 0.075, 0.3292, 0.1974], ["O", "8f", 0.1002, 0.3889, 0.9119], ["O", "8f", 0.1611, 0.0361, 0.8431], ["O", "8f", 0.2353, 0.1239, 0.1666]], "relaxed_in": "r²SCAN", "starting_structure": "a calculated one from the Alexandria database"}, "values": {"mean_charges_e": {"Rh": 1.65, "V": 2.29, "O": -0.95}, "charges_of_unlike_sites_e": {"O1": -1.04, "O2": -1.03, "O3": -0.91, "O4": -0.91, "O5": -0.89}, "mean_basin_volumes_Å3": {"Rh": 11.3, "V": 7.8, "O": 16.8}}, "ground_state": {"method": "r²SCAN", "program": "our DFT code", "energy_above_hull_meV_per_atom": 3, "magnetic_order": "none"}, "notes_on_the_results": {"notes": ["The basins leave out 5% of the cell, where the density is under 0.001 electrons per bohr³.", "The remaining notes are on the crystal's structure and ground state.", "In our tests on compounds of Rh, Ir, Pd, Pt or Au with oxygen or a halogen, so narrow a gap in r²SCAN was typically 45 to 65% narrower than HSE06's, which may itself be too wide."]}, "run_times": {"this_property": ["Our DFT code, r²SCAN single point with Bader charges (26 atoms, 108 k-points): 23 s on 16 vCPUs (AMD EPYC)."]}}